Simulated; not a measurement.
{"formula": "Eu9MgB20O41S2", "space_group": "P6_3/m", "property": "cell", "units": {"volume": "Å³ per atom", "a": "Å", "c": "Å"}, "notes": ["A calculated cell leaves out zero-point and thermal expansion, unless its method names them.", "The starting structure is a measured one from the Crystallography Open Database, with 146 atoms in the primitive cell.", "Each ground state has the lowest of a few collinear magnetic orders, which needn't be the real crystal's.", "A method without structure_from relaxed the crystal itself. Its time sums all of its runs on this crystal, with any search of magnetic orders. A method with structure_from starts from that ground state, whose runs its time leaves out, and so does one with relaxed_again_from, which then relaxes the crystal by its own method. Runs on elements and free atoms, which many crystals share, are mostly left out too. Machines differ, so like runs' times can differ severalfold. K-points are counted before symmetry."], "notes_on_several_methods": [{"methods": ["LDA", "BLYP", "PBE", "PBEsol", "revPBE", "RPBE", "PBEsol, at 300 K with vibrations, on the crystal relaxed again in that", "PBE+D3", "revPBE+D3", "r²SCAN", "r²SCAN+D3", "r²SCAN+D4", "r²SCAN+rVV10", "r²SCAN, at 300 K with vibrations"], "note": "The ground state's runs didn't search the filling of the open d or f shell, so a state of lower energy, perhaps with a gap, may have been missed."}, {"methods": ["r²SCAN", "r²SCAN+D3", "r²SCAN+D4", "r²SCAN+rVV10"], "note": "r²SCAN can make the volume of a compound of divalent Eu 5% too small. It also binds trivalent Eu too weakly, by about 0.6 eV for each Eu atom beyond its usual error, in our test against measurement."}], "calculated": {"the local density approximation": [{"method": "LDA", "program": "our DFT code", "values": {"volume": 9.72, "a": 8.151, "c": 24.677}, "magnetic_order": "ferromagnetic, undecided", "vCPU_hours": 119, "longest_run": "Our DFT code, LDA single point (146 atoms, 32 k-points, spin-polarised, light settings): 12 min on 16 vCPUs (Intel Xeon)"}], "GGAs": [{"method": "BLYP", "program": "our DFT code", "values": {"volume": 10.75, "a": 8.433, "c": 25.492}, "magnetic_order": "ferromagnetic, undecided", "vCPU_hours": 133, "longest_run": "Our DFT code, BLYP single point (146 atoms, 32 k-points, spin-polarised, light settings): 16 min on 16 vCPUs (Intel Xeon)"}, {"method": "PBE", "program": "our DFT code", "values": {"volume": 10.44, "a": 8.347, "c": 25.256}, "magnetic_order": "ferromagnetic, undecided", "vCPU_hours": 127, "longest_run": "Our DFT code, PBE single point with band energies (146 atoms, 72 k-points, bands at 48 k-points, spin-polarised): 24 min on 16 vCPUs (Intel Xeon)"}, {"method": "PBEsol", "program": "our DFT code", "notes": ["PBEsol puts Eu's filled 4f levels too high, which narrows the gap of a compound of divalent Eu or closes it, and its volume can be 10% too small."], "values": {"volume": 10.05, "a": 8.24, "c": 24.954}, "magnetic_order": "ferromagnetic, undecided", "vCPU_hours": 121, "longest_run": "Our DFT code, PBEsol single point (146 atoms, 32 k-points, spin-polarised, light settings): 13 min on 16 vCPUs (Intel Xeon)"}, {"method": "revPBE", "program": "our DFT code", "values": {"volume": 10.71, "a": 8.419, "c": 25.469}, "magnetic_order": "ferromagnetic, undecided", "vCPU_hours": 112, "longest_run": "Our DFT code, revPBE single point (146 atoms, 32 k-points, spin-polarised, light settings): 13 min on 16 vCPUs (Intel Xeon)"}, {"method": "RPBE", "program": "our DFT code", "caution": "Some of these results are doubtful; see the notes after them.", "values": {"volume": 10.81, "a": 8.446, "c": 25.544}, "magnetic_order": "ferromagnetic, undecided", "vCPU_hours": 136, "longest_run": "Our DFT code, RPBE single point (146 atoms, 32 k-points, spin-polarised, light settings): 14 min on 16 vCPUs (Intel Xeon)", "notes_on_the_results": {"notes": ["Its relaxation moved far from the starting structure, so its bonding may differ from the real crystal's."]}}, {"method": "PBEsol, at 300 K with vibrations, on the crystal relaxed again in that", "program": "Our DFT code; the learned potential PET-OMat", "relaxed_again_from": "r²SCAN", "calculation": "quasi-harmonic phonons", "magnetic_order_of_its_ground_state": "ferromagnetic, undecided", "notes": ["Learned potentials only chose its wavevectors and screened its stability."], "values": {"volume": 10.18}, "details": {"volume": "and 10.05 without them"}, "vCPU_hours": 379, "longest_run": "Our DFT code, PBEsol single point (292 atoms, 16 k-points, spin-polarised): 37 min on 16 vCPUs (Intel Xeon)"}], "GGAs with dispersion forces": [{"method": "PBE+D3", "program": "our DFT code", "values": {"volume": 10.22, "a": 8.287, "c": 25.081}, "magnetic_order": "ferromagnetic, undecided", "vCPU_hours": 114, "longest_run": "Our DFT code, PBE+D3 single point (146 atoms, 32 k-points, spin-polarised, light settings): 13 min on 16 vCPUs (Intel Xeon)"}, {"method": "revPBE+D3", "program": "our DFT code", "values": {"volume": 10.25, "a": 8.296, "c": 25.109}, "magnetic_order": "ferromagnetic, undecided", "vCPU_hours": 119, "longest_run": "Our DFT code, revPBE+D3 single point (146 atoms, 32 k-points, spin-polarised, light settings): 13 min on 16 vCPUs (Intel Xeon)"}], "meta-GGAs": [{"method": "r²SCAN", "program": "our DFT code", "values": {"volume": 10.15, "a": 8.271, "c": 25.019}, "magnetic_order": "ferromagnetic, undecided", "vCPU_hours": 128, "longest_run": "Our DFT code, r²SCAN single point with band energies (146 atoms, 72 k-points, bands at 48 k-points, spin-polarised): 14 min on 16 vCPUs (AMD EPYC)"}, {"method": "r²SCAN+D3", "program": "our DFT code", "values": {"volume": 10.06, "a": 8.245, "c": 24.943}, "magnetic_order": "ferromagnetic, undecided", "vCPU_hours": 154, "longest_run": "Our DFT code, r²SCAN+D3 single point (146 atoms, 32 k-points, spin-polarised, light settings): 23 min on 16 vCPUs (Intel Xeon)"}, {"method": "r²SCAN+D4", "program": "our DFT code", "values": {"volume": 10.07, "a": 8.249, "c": 24.958}, "magnetic_order": "ferromagnetic, undecided", "vCPU_hours": 137, "longest_run": "Our DFT code, r²SCAN+D4 single point (146 atoms, 32 k-points, spin-polarised, light settings): 18 min on 16 vCPUs (Intel Xeon)"}, {"method": "r²SCAN+rVV10", "program": "our DFT code", "values": {"volume": 10.05, "a": 8.241, "c": 24.933}, "magnetic_order": "ferromagnetic, undecided", "vCPU_hours": 136, "longest_run": "Our DFT code, r²SCAN+rVV10 single point (146 atoms, 32 k-points, spin-polarised, light settings): 21 min on 16 vCPUs (Intel Xeon)"}, {"method": "r²SCAN, at 300 K with vibrations", "program": "Our DFT code; the learned potential PET-OMat", "structure_from": "r²SCAN", "calculation": "quasi-harmonic phonons", "magnetic_order_of_its_ground_state": "ferromagnetic, undecided", "notes": ["Learned potentials only chose its wavevectors and screened its stability."], "values": {"volume": 10.28}, "details": {"volume": "and 10.15 without them"}, "vCPU_hours": 628, "longest_run": "Our DFT code, r²SCAN single point (292 atoms, 16 k-points, spin-polarised): 36 min on 32 vCPUs (Intel Xeon)"}], "hybrid functionals": [{"method": "r²SCANh", "program": "our DFT code", "values": {"volume": 10.09, "a": 8.252, "c": 24.975}, "magnetic_order": "ferromagnetic", "vCPU_hours": 1821, "longest_run": "Our DFT code, r²SCANh relaxation, unfinished (146 atoms, 4 k-points, spin-polarised): 10 h on 32 vCPUs (Intel Xeon)"}]}, "without_a_value": [{"methods": ["SCAN in VASP"], "why": "Our set-up doesn't run it."}, {"methods": ["AM05 in VASP", "BEEF-vdW in VASP", "vdW-DF2 in VASP", "rev-vdW-DF2 in VASP", "optB86b-vdW in VASP", "optB88-vdW in VASP", "vdW-DF-cx in VASP", "vdW-DF3-opt2 in VASP", "rVV10 in VASP", "LAK in VASP", "r²SCAN in VASP", "HSE06 in our DFT code", "HSE06+D3 in our DFT code", "PBE0 in our DFT code", "B3LYP in our DFT code", "r²SCAN0 in our DFT code"], "why": "It gave no result. It was stopped before it finished."}, {"methods": ["HSEsol in our DFT code"], "why": "It gave no result. The electrons did not reach self-consistency."}, {"methods": ["revTPSS in VASP"], "why": "Our set-up doesn't run it."}, {"methods": ["MS2 in VASP"], "why": "Our set-up doesn't run it."}, {"methods": ["OFR2 in VASP"], "why": "Our set-up doesn't run it."}, {"methods": ["AFQMC on the volume, on r²SCAN in our DFT code"], "why": "Our set-up doesn't run it: AFQMC isn't set up for Eu, for want of an atomic dataset with which its Hartree–Fock and RPA parts are known to be sound."}]}